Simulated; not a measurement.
{"formula": "Na3ZrV2Se6", "space_group": "C2/m", "property": "effective masses", "method": {"name": "r²SCAN without spin–orbit coupling or phonons, as the bare bands' conductivity masses, averaged over each edge's carriers at 300 K", "program": "The DFT code and BoltzTraP2 26.3.1"}, "notes": ["A carrier's mass is the harmonic mean over directions.", "The distance to the next band is the least at one k-point, among the states within 0.1 eV of the edge.", "The masses are averaged over magnetic domains.", "The moments are held in their order, which a real crystal may have lost at 300 K. Another order, even of nearly the same energy, can halve or double a heavy mass.", "Values are capped at 50 mₑ. A heavier mass is only rough, and the interpolation's noise can make it far too light.", "The remaining notes are on the crystal's structure and ground state.", "r²SCAN can choose the wrong magnetic order, or give one to a crystal that really has none."], "caution": "Some of these results are doubtful; see the notes after them.", "structure": {"cell": {"a": 6.553, "b": 11.502, "c": 7.273, "beta": 107.7}, "sites": [["Na", "2a", 0, 0, 0], ["Na", "4g", 0, 0.3369, 0], ["Zr", "2d", 0, 0.5, 0.5], ["V", "4h", 0, 0.1721, 0.5], ["Se", "4i", 0.2287, 0, 0.7116], ["Se", "8j", 0.244, 0.3308, 0.7177]], "relaxed_in": "r²SCAN", "starting_structure": "a calculated one from the Alexandria database"}, "values": {"electron_mass_mₑ": 35, "electron_masses_by_direction_mₑ": {"along b": 22, "at 4° from a": 32, "at 4° from the normal to the ab plane": "over 50"}, "electron_density_of_states_mass_mₑ": 17, "effective_density_of_conduction_states_at_300_K_per_cm3": 1.8e+21, "distance_to_the_next_conduction_band_of_its_spin_eV": 0.79, "hole_mass_mₑ": 2.7, "hole_masses_by_direction_mₑ": {"along b": 2.0, "at 15° from a": 2.4, "at 15° from the normal to the ab plane": 5.7}, "hole_density_of_states_mass_mₑ": 3.5, "effective_density_of_valence_states_at_300_K_per_cm3": 1.6e+20, "distance_to_the_next_valence_band_of_its_spin_eV": 0.0}, "ground_state": {"method": "r²SCAN", "program": "dft", "energy_above_hull_meV_per_atom": 0, "magnetic_order": "antiferromagnetic"}, "notes_on_the_results": {"notes": ["Electrons: 21.8 mₑ along b, 32.1 at 4° from a and 130 at 4° from the normal to the ab plane, with a harmonic mean of 35.3. Their density-of-states mass, with all bands and valleys, is 17.0 mₑ. At the edge's own wavevector, the next band of its spin lies 1.03 eV higher. Among the states within 0.1 eV of the edge, that vertical distance falls to about 0.79 eV.", "HSE06 puts a band edge in another valley, so the masses may differ from these.", "The gap of these bands, 0.39 eV, is well under HSE06's, 1.24, but HSE06 can overstate the gaps of such compounds, so either may be the nearer.", "The real crystal may be a metal, without these band edges.", "The magnetic cell is twice as large as the crystal's primitive cell. That folds the bands, so the next band can be the same one, brought from another wavevector.", "The remaining notes are on the crystal's structure and ground state.", "In its magnetic order, a distortion strains the crystal by up to 0.8% and shifts atoms by up to 0.09 Å, which is averaged out in the structure that is given.", "Without a U, the gap in r²SCAN of a compound with moments on an open d shell can be several times too narrow."], "on_the_method": {"known_error": "We have no test on magnets or on bands as narrow as its electrons', whose masses depend strongly on the functional, and whose real carriers often hop as small polarons."}}, "run_times": {"this_property": ["r²SCAN single point with band energies, 6 runs (24 atoms, 256 k-points, spin-polarised): from 4.8 min (bands at 272 k-points) to 7.3 min (bands at 320 k-points) on 16 vCPUs (Intel Xeon), summing to 34 min.", "BoltzTraP2, band interpolation and Boltzmann transport (24 atoms, 12 bands, 590 irreducible k-points): 8 s on 4 vCPUs (AMD EPYC).", "Together these used 9.1 vCPU-hours."]}}